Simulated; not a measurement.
{"formula": "SrSc2Ga4", "space_group": "Immm", "property": "orbital make-up of the electronic states", "method": {"name": "r²SCAN, with Löwdin's projections of the states", "program": "our DFT code", "known_error": "In our tests on 61 crystals, our DFT code and VASP agreed within 0.05 eV on a centre and 1 point on a share nine times in ten, but another choice of orbitals often changes a share by 10 to 60% of itself, and typically moves a centre by 0.1 eV, or by 0.3 for an early metal's d and 0.7 for a metal's p."}, "notes": ["Our DFT code projects the states on free atoms' orbitals, made orthogonal by Löwdin's method, and our own script averages over energy, so counts and shares are approximate.", "A shell's centre is the mean energy of the middle 80% of its filled states, over all its element's atoms, and its marks are the means around their 10% and 90% points. Its count includes its share of the bonds, so a formally empty shell has one too.", "Energies are from the Fermi level, and states are counted down to −17 eV. A shell may have gaps between its marks, so its centre is a mean and needn't be a level. Weight in a distant band can pull a mark far out, and the centre too.", "Densities of states are of both spins, and are converged to about 5%, except beside narrow peaks and in dips. Those at the Fermi level are averaged over about 0.1 eV, so beside a steep edge they take in its tail.", "The rest of the states lies in shells that aren't named, such as most elements' outer s, or in no orbital, as between the atoms. Most metals' empty p shells aren't projected on, so their neighbours' counts and shares take in part of that weight.", "The empty d shell of Sr is projected on for the shares, and not for the counts.", "The d shells of Sr and Sc are wide enough to take in part of the neighbours' states, so their weight in the filled states and at the Fermi level can be too high."], "values": {"filled_shells": {"Sc 3d": {"electrons_per_atom": 1.6, "centre_eV": -1.25, "lower_mark_eV": -4.8, "upper_mark_eV": -0.2}, "Ga 4s": {"electrons_per_atom": 1.2, "centre_eV": -6.33, "lower_mark_eV": -8.4, "upper_mark_eV": -2.8}, "Ga 4p": {"electrons_per_atom": 2.6, "centre_eV": -2.02, "lower_mark_eV": -6.2, "upper_mark_eV": -0.4}}, "states_at_the_fermi_level_per_eV_per_atom": 0.54, "mean_states_per_eV_per_atom_in_ranges_from_the_fermi_level": {"−1.5 to 0 eV": 0.74, "−0.3 to 0 eV": 0.66, "0 to 0.3 eV": 0.55, "0 to 1.5 eV": 0.52}, "shares_at_the_fermi_level_percent": {"Sc 3d": 49, "Ga 4p": 38, "Sr 4d": 10, "Ga 4s": 1, "the rest": 3}, "states_at_the_fermi_level_per_eV_per_atom_of_its_element": {"Sr 4d": 0.37, "Sc 3d": 0.92, "Ga 4s": 0.011, "Ga 4p": 0.35}}, "structure": {"cell": {"a": 4.171, "b": 4.119, "c": 17.904}, "sites": [["Sr", "2a", 0, 0, 0], ["Sc", "4j", 0.5, 0, 0.3121], ["Ga", "4i", 0, 0, 0.426], ["Ga", "4j", 0.5, 0, 0.1551]], "relaxed_in": "r²SCAN", "starting_structure": "a calculated one from the Alexandria database"}, "ground_state": {"method": "r²SCAN", "program": "our DFT code", "energy_above_hull_meV_per_atom": 86, "magnetic_order": "none"}, "notes_on_the_results": {"notes": ["Within 1.5 eV of the Fermi level the density of states, per eV and atom and averaged over about 0.1 eV, is highest (0.92) at −0.35 eV. It stays above half of that from −1.38 to +0.53 eV. Within 1.5 eV of the Fermi level it is lowest (0.39) at the lower end of that range."]}, "run_times": {"this_property": ["Our DFT code, r²SCAN single point with density of states, 2 runs (7 atoms, 9×9×9 k-mesh, 16×16×16 k-mesh for the density of states): 29 to 34 s each on 16 vCPUs (AMD EPYC).", "Of these, the runs added for the analysis of the shells (methods run: r²SCAN) used 9.1 vCPU-minutes.", "Of these, the runs added for the analysis of the Fermi level (methods run: r²SCAN) used 7.7 vCPU-minutes.", "A calculation may also rest on runs that weren't added for it."]}}